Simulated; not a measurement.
{"formula": "C12H8MnN6O5", "space_group": "P-1", "property": "relaxed structure and formation energy", "method": {"name": "r²SCAN+rVV10", "program": "dft", "known_error": "On molecular and organic crystals with hydrogen in our tests, none with a Hubbard U, it put 14 formation energies 0.1 eV per atom below their measured enthalpies, and made volumes 5% too small, on average. Its competing phases and elements may have used one too. Put on one zero, their energies agreed within 0.13 meV per atom in nine of ten, but about one magnetic run in fifty ended in another state."}, "notes": ["The hull is built from a list of measured and predicted phases of these elements, in the same method. Most of those were relaxed by a learned potential and then loosely by DFT, which in a few left the potential's cell as it was.", "In our tests the cohesive energies of 22 transition metals missed by 0.4 eV per atom on average, and a compound carries its elements' errors in proportion.", "The formation energy leaves out zero-point energy, which matters with so much hydrogen.", "An organic compound can lie far above the hull and still keep, since its bonds change only over high barriers.", "The groups are judged by their atoms' distances, and leave out bonds to metals.", "A label such as C1 counts that element's sites, in the structure's order.", "The formation energy is relative to antiferromagnetic δ-Mn (lower in r²SCAN+rVV10 than its usual form), graphite, O₂ molecules, N₂ molecules and H₂ molecules.", "Our list of phases has no other structure of this formula, so none was compared.", "Without a U, the gap in r²SCAN+rVV10 of a compound with moments on an open d shell can be several times too narrow.", "r²SCAN+rVV10 can choose the wrong magnetic order, or give one to a crystal that really has none."], "structure": {"cell": {"a": 8.728, "b": 9.268, "c": 9.59, "alpha": 108.76, "beta": 109.89, "gamma": 105.22}, "sites": [["Mn", "2i", 0.1215, 0.2981, 0.4875], ["C", "2i", 0.0669, 0.6093, 0.1694], ["C", "2i", 0.1167, 0.4831, 0.9341], ["C", "2i", 0.1306, 0.7067, 0.3525], ["C", "2i", 0.1437, 0.2628, 0.1578], ["C", "2i", 0.182, 0.5913, 0.0999], ["C", "2i", 0.2367, 0.671, 0.7198], ["C", "2i", 0.3205, 0.9466, 0.9438], ["C", "2i", 0.3775, 0.254, 0.3127], ["C", "2i", 0.3789, 0.8414, 0.8574], ["C", "2i", 0.3798, 0.1163, 0.6385], ["C", "2i", 0.4352, 0.1002, 0.0819], ["C", "2i", 0.4901, 0.6193, 0.2465], ["O", "2i", 0.0023, 0.9835, 0.6838], ["O", "2i", 0.0218, 0.7627, 0.3886], ["O", "2i", 0.0766, 0.6534, 0.6683], ["O", "2i", 0.2745, 0.7239, 0.4536], ["O", "2i", 0.286, 0.5554, 0.6765], ["N", "2i", 0.1973, 0.1902, 0.0532], ["N", "2i", 0.2492, 0.3035, 0.3187], ["N", "2i", 0.3492, 0.1871, 0.1547], ["N", "2i", 0.3493, 0.2556, 0.6492], ["N", "2i", 0.3705, 0.6815, 0.1991], ["N", "2i", 0.4516, 0.8516, 0.2725], ["H", "2i", -0.0053, 0.0712, 0.6488], ["H", "2i", 0.0274, 0.2892, 0.1194], ["H", "2i", 0.0673, 0.0456, 0.8047], ["H", "2i", 0.208, 0.4719, 0.8821], ["H", "2i", 0.1785, 0.9034, 0.9035], ["H", "2i", 0.276, -0.0096, 0.568], ["H", "2i", 0.4588, 0.4879, 0.2061], ["H", "2i", 0.4895, 0.2633, 0.4147]], "relaxed_in": "r²SCAN+rVV10", "before_relaxation": {"source": "a measured one from the Crystallography Open Database", "space_group": "P-1", "cell": {"a": 8.759, "b": 9.345, "c": 9.894, "alpha": 110.24, "beta": 110.25, "gamma": 103.83}, "sites": [["Mn", "2i", 0.1212, 0.2968, 0.4892], ["C", "2i", 0.0645, 0.6052, 0.168], ["C", "2i", 0.1174, 0.4874, 0.9373], ["C", "2i", 0.1261, 0.7011, 0.3491], ["C", "2i", 0.1476, 0.265, 0.1659], ["C", "2i", 0.1798, 0.5906, 0.1009], ["C", "2i", 0.2386, 0.6722, 0.719], ["C", "2i", 0.3219, 0.9464, 0.9475], ["C", "2i", 0.3738, 0.2439, 0.3111], ["C", "2i", 0.3799, 0.8418, 0.8589], ["C", "2i", 0.3851, 0.117, 0.6393], ["C", "2i", 0.4359, 0.0988, 0.0838], ["C", "2i", 0.4882, 0.6227, 0.2542], ["O", "2i", 0.0071, 0.986, 0.6829], ["O", "2i", 0.0158, 0.7563, 0.3834], ["O", "2i", 0.0801, 0.658, 0.6674], ["O", "2i", 0.269, 0.7176, 0.4472], ["O", "2i", 0.2877, 0.5563, 0.6749], ["N", "2i", 0.2019, 0.1972, 0.0614], ["N", "2i", 0.2473, 0.296, 0.3216], ["N", "2i", 0.3506, 0.187, 0.1596], ["N", "2i", 0.3522, 0.2538, 0.6432], ["N", "2i", 0.3685, 0.6817, 0.2017], ["N", "2i", 0.4481, 0.8511, 0.2707], ["H", "2i", 0.001, 0.062, 0.656], ["H", "2i", 0.0484, 0.29, 0.1358], ["H", "2i", 0.054, 0.031, 0.7863], ["H", "2i", 0.198, 0.4795, 0.8968], ["H", "2i", 0.2002, 0.9119, 0.9132], ["H", "2i", 0.2959, 0.0093, 0.5773], ["H", "2i", 0.4633, 0.5104, 0.2232], ["H", "2i", 0.4648, 0.2469, 0.3973]]}}, "values": {"formation_energy_eV_per_atom": -0.34, "energy_above_hull_meV_per_atom": 229, "cohesive_energy_eV_per_atom": 5.27, "band_gap_eV": 1.65, "gap_is_direct": true, "least_direct_gap_eV": 1.65, "density_g_per_cm3": 1.96, "volume_Å3_per_atom": 9.8, "magnetic_order": "antiferromagnetic", "kind_of_order_is_decided_in_this_method": true, "net_moment_μB_per_formula_unit": 0.0, "covalent_groups_of_non_metals_per_formula_unit": {"C12H6N6O4": 1, "H2O": 1}, "dimensions_of_bonding": 3, "is_polar": false, "nearest_neighbours_Å": {"O–H": 0.97, "C–H": 1.08, "C–O": 1.23, "C–N": 1.31, "C–C": 1.38, "Mn–O": 2.09}, "neighbours": {"Mn": "4 O at 2.09 to 2.29 Å and 2 N at 2.26 and 2.28 Å [MnO₄N₂ octahedron, angles 81 to 97°]", "C1 and C9": "3 C at 1.39 to 1.51 Å", "C2 and C7": "1 H at 1.08 Å and 2 C at 1.38 to 1.39 Å (C–C–C 121 to 124°)", "C3 and C6": "2 O at 1.23 to 1.29 Å (125 to 126° apart) and 1 C at 1.50 to 1.51 Å", "C4, C8, C10 and C12": "1 H at 1.08 Å and 2 N at 1.31 to 1.37 Å (N–C–N 109 to 114°)", "C5 and C11": "2 C at 1.38 to 1.40 Å and 1 N at 1.42 Å", "O1": "2 H at 0.97 and 0.98 Å (103° apart) and 1 Mn at 2.29 Å", "O2, O3 and O5": "1 C at 1.26 to 1.29 Å and 1 Mn at 2.09 to 2.16 Å (C–O–Mn 128 to 144°)", "O4": "1 C at 1.23 Å", "N1 and N6": "1 C at 1.31 to 1.32 Å and 1 N at 1.36 to 1.37 Å (C–N–N 103°)", "N2 and N4": "2 C at 1.32 to 1.37 Å (103 to 104° apart) and 1 Mn at 2.26 to 2.28 Å", "N3 and N5": "2 C at 1.34 to 1.42 Å and 1 N at 1.36 to 1.37 Å", "H1": "1 O at 0.98 Å, facing 1 O at 1.72 Å (O–H···O 172°)", "H2, H4, H5, H6, H7 and H8": "1 C at 1.08 Å", "H3": "1 O at 0.97 Å, facing 1 N at 2.02 Å (O–H···N 175°)"}, "lowest_mixture_of_other_formulas": [{"formula": "NH4CH2O2N", "space_group": "Ibam", "share_of_atoms": 0.458, "formation_energy_eV_per_atom": -0.731, "structure_is_from": "the Materials Project"}, {"formula": "C", "share_of_atoms": 0.315}, {"formula": "N2", "space_group": "P4_2/mnm", "share_of_atoms": 0.104, "formation_energy_eV_per_atom": -0.047, "structure_is_from": "the Materials Project"}, {"formula": "MnCO3", "space_group": "R-3c", "share_of_atoms": 0.094, "formation_energy_eV_per_atom": -1.782, "structure_is_from": "the Materials Project"}, {"formula": "Mn3O4", "space_group": "I4_1/amd", "share_of_atoms": 0.029, "formation_energy_eV_per_atom": -2.125}], "energy_above_that_mixture_meV_per_atom": 229}, "measured": ["Measured at 150 K: a = 8.759 Å, b = 9.345 Å, c = 9.894 Å, α = 110.24°, β = 110.25° and γ = 103.83° (Ma et al., CrystEngComm, 2021; COD 7242311). The relaxed volume is 3.6% smaller. In the measured cell, the relaxed fractional coordinates put every atom but H within 0.09 Å of its measured place, and every H within 0.21 Å. A measured place of H is often rough, above all where it was found with X-rays, which hardly see H and put it too near the atom that it is bonded to."], "notes_on_the_results": {"notes": ["DFT reaches this structure both by itself and after a learned potential has taken the relaxation's first steps. No distortion of lower symmetry was looked for, except any that an order of spins or orbitals brings, so the crystal may be unstable against one.", "The band gap is direct, at the zone-boundary point k = (0.5, 0.5, −0.5). The valence bands are as high at the zone-boundary point k = (0.5, 0, −0.5), to within 0.01 eV. Here k is in the reciprocal axes of the conventional cell."]}, "run_times": {"relaxation_and_ground_state": ["The learned potential PET-OMat, first guess at the structure, which DFT may not use (64 atoms): 55 s on 4 vCPUs (AMD EPYC).", "r²SCAN+rVV10 single point, 27 runs (spin-polarised): from 17 s (64 atoms, 3×3×3 k-mesh, light settings) to 2.5 min (64 atoms, 80 k-points) on 16 vCPUs (AMD EPYC), summing to 17 min.", "r²SCAN+rVV10 relaxation, 3 runs (64 atoms, spin-polarised): from 31 s (3×3×3 k-mesh, 2 steps) to 2.1 min (12 k-points, 11 steps) on 16 vCPUs (AMD EPYC), summing to 4.3 min.", "r²SCAN+rVV10 single point with band energies, 2 runs (64 atoms, 80 k-points, spin-polarised): 3.3 min (bands at 54 k-points) and 3.5 min (bands at 82 k-points) on 16 vCPUs (AMD EPYC).", "Together these used 7.5 vCPU-hours."]}}